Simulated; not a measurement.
{"what": "the Ge 2p and N 1s XPS lines at a defect", "defect": "a dangling bond on Ga, backed by three N", "passivant": "Ge in place of the Ga", "place": "0.7 Å into the GaN from interface 1, the Ga face, (0001), of GaN under SiO₂", "stack": "SiO₂ on the polar faces of GaN", "series": ["XPS lines: one dangling bond's passivants (at H155, a dangling bond on Ga, backed by three N) in a stack of SiO₂ on the polar faces of GaN, by the passivant"], "model": "The clean cell has 266 atoms and is 11.5 × 11.5 Å in the plane. It repeats 12 Å of GaN and 13 Å of amorphous SiO₂, with no vacuum. In the plane the GaN has r²SCAN's lattice constant (a = 3.184 Å). The film is one small, fully bonded network of about 2.3 g/cm³, which stands in for the glass. Interface 1 has 12 Ga–O bonds to the film. Interface 2 has seven N–Si and four N–Ga bonds to the film, with four Ga atoms in the film beside it. Both faces' bonding was chosen by counting electrons, to fill every bond and to offset the crystal's polarisation. The cell has one threefold Ga atom and three threefold O atoms. The cell is one of 48 networks that were annealed by switching bonds under a model of springs, with six H atoms on chosen sorts of site. The learned potential PET-MAD relaxed the lowest, and r²SCAN chose among eight for a low energy, a clean gap, a small field in the channel and a usual density. The cell was aged until 47 anneals and pushes with PET-MAD proposed nothing that r²SCAN put 0.01 eV lower. r²SCAN then relaxed its atoms and its period. A real interface has many local structures, and this is only one.", "method": "XPS binding energies by ΔSCF in VASP 6.6.1, with plane waves to 420 eV and PAW potentials, in the screened hybrid HSE06, the meta-GGA r²SCAN and the GGA PBEsol, each self-consistent. A binding energy is the total energy with one core electron taken from one atom, less the ground state's, with the atoms held. The valence electrons relax about the hole. The hole is spherical and has no spin, and the other core electrons are frozen, so there are no multiplets, spin–orbit splittings, satellites or widths. The structures were relaxed beforehand in our DFT code's HSE06. The runs have the one k-point (¼, ¼, ¼). The electron leaves the cell, and the hole's periodic images are removed by this study's own solution of Komsa and Pasquarello's model, with the layers' calculated optical permittivities. That leaves a lone hole at its nearest interface, with the thick layer on each side going on for ever, and with any layer of under 8.5 Å between them as it is. No layer has free carriers. The defect has the lowest form that a search found near its site, from starts that were built by rule or proposed by learned potentials. It's named as it was built, and its bonds show what it became. Only a few of the added and near atoms have a hole. Most near ones were picked for a bond to an added atom or for the largest change of their potential in our DFT code, so they aren't typical. Each charge has the spin that a search for lower electronic states found in our DFT code, and keeps it with the hole. Of the charges that stayed at the defect, those given are up to three that HSE06 has lowest as the Fermi level crosses the gap of GaN, with the one at its top, and the neutral one of a bare O vacancy. None under −4 was tried, and those over +4 only for some impurities and added protons. The defect's own images are removed by that model too, with static permittivities, and its cell is lined up with the clean stack at the far atoms. The PAW files are Ga_d, Ge_d_GW, H, N, O and Si_GW. VASP's warning from BRMIX comes once, as a charged cell's run starts from neutral atoms' densities, and is harmless there. Where mixing didn't settle, a run went on by direct minimisation, and any error from FEXCP is that first try's.", "known_errors": "Against measurements, this study's HSE06 values (r²SCAN's at metals) were off on average by 0.32 eV (28.4%) in 55 shifts of atoms at interfaces or defects (with the right sign in 50 of the 51 of 0.3 eV or more), 0.33 eV (12.1%) in 16 shifts between layers (with the right sign in 16 of the 16 of 0.3 eV or more) and 0.42 eV (42% of a typical shift of 1 eV) in 38 lines counted from another element's or from a metal's Fermi level. Our marks are 25% with nine right signs in ten for each of the first two groups, and 0.5 eV for the third. By those, the first misses. Without GeO₂'s values, whose miss led us to change Ge's PAW file, the first group was 0.29 eV (26.6%) off, and the first misses. 49 more measured values have no calculated one. A measured peak's assignment to a bonding is itself often inferred, and some were measured on another shell, as Ga's and Ge's 3d. Of the shifts in the first two groups, Ge's 5 were 0.70 eV (39%) off, too small. As a test of the frozen core, HSE06's shifts between gas molecules were set against all-electron ΔSCF in PySCF: Ge 2p was, on average over 4 shifts, 0.04 eV (1%) too large; N 1s was, on average over 5 shifts, 0.07 eV (2%) off. In r²SCAN, a cell of twice the area moved six shifts in three clean stacks by up to 0.04 eV (4% of a shift of 1 eV), and a 4 × 4 mesh of k-points by up to 0.01. A shift between two layers includes this model's interface dipole. Its error can only be judged from the band offsets, which have the functional's own error too. In our DFT code's HSE06 its barrier for holes from GaN into amorphous SiO₂, at its (0001) face, is 1.16 eV (53%) under the median of 4 laboratories' measurements, which span 1.4 eV. In our DFT code's HSE06 its barrier for holes from GaN into amorphous SiO₂, at its (000-1) face, is 1.60 eV (60%) under the median of 2 laboratories' measurements, which span 1.1 eV. Over this study's defects the size checks average 0.02, 0.03 and 0.07 eV at charges 0, ±1 and ±2 (about 9, 3 and 6% of the initial-state changes), though far-reaching forms have none. At ±3 and ±4, where few have one, the correction for the defect's images averages 0.4 eV (25%). No higher charge has one, so those are the least sure. ", "notes": ["An unpaired electron splits the lines of the atoms that it lies on, and the values are of the mean.", "No value is given where the hole pulls an empty level under the filled ones, and draws electrons into it, which sudden photoemission need not do. That is so in r²SCAN and PBEsol for Ge267 in charge +2 and Ge267 in charge +1.", "A hole and its periodic images can pull an empty level under the filled ones, and the lowest state then has electrons in that level, which sudden photoemission need not put there. Where that happened or was likely, or the run didn't settle, the value is instead that of the state which direct minimisation reaches from the ground state's orbitals, with no empty bands, of which VASP warns. That is so in PBEsol for N125 in charge +2.", "No value is given where it wasn't run, as r²SCAN's hole had drawn electrons into an empty level. That is so in HSE06 for Ge267 in charge +1."], "conventions": "A shift is positive where the binding energy is higher, and counts from a layer's mean line in the clean stack: N 1s from that of the GaN. A mean line is that of the layer's regular inner atoms, with their mean initial state and the mean screening of up to three of them. A shift's initial-state part is that of the core's Kohn–Sham level in the ground state, and its final-state part is the rest, which comes from how the hole is screened. Each binding energy is calculated as a difference from the same line in a gas, and put on an absolute scale by the measured N 1s at 405.56 eV in NH₃ (as given in Huang, J. Chem. Theory Comput., 20, 7990, 2024). A shift uses no measured value. The valence edge of GaN is its bulk's, at the layer's middle in the clean stack, in each functional's own bands, and a crystal's includes spin–orbit coupling. Its distance from this cell's last filled level is our DFT code's, with r²SCAN's for PBEsol. A measurement from the Fermi level is higher by that level's height over the edge. An IAO charge is an atom's charge in our DFT code's intrinsic atomic orbitals, in HSE06, without the hole. Atoms keep their numbers in the clean stack. A depth counts from the plane that divides two layers, which an interface's own atoms can lie on either side of. Interface 1 is the Ga face, (0001), of GaN under SiO₂. Interface 2 is the N face, (000-1), of GaN under SiO₂. Added atoms follow the last. A change is an atom's binding energy with the defect, less its own in the clean stack. Places in Å count from the defect's centre, with z across the layers.", "mean_lines_of_the_clean_stack": [{"line": "N 1s", "layer": "GaN", "inner_atoms": 45, "of_which_a_hole_counts_in_the_mean": 1, "shift_eV": "the zero", "N 1s binding energy from the valence edge of GaN, eV": {"HSE06": 395.29, "r²SCAN": 395.77, "PBEsol": 396.26}, "standard_deviation_of_their_initial_state_shifts_in_PBEsol_eV": 0.08, "slope_of_the_layer's_initial_state_shifts_along_z_in_PBEsol_eV_per_nm": -0.02, "part of the line that is screening by the other layers, in the continuum model, eV": 0.05}], "the_same_atoms_in_the_clean_stack": [{"atom": "N123", "place": "1.6 Å into the GaN from interface 1", "bonds_angstrom": {"Ga108": 1.866, "Ga149": 1.903, "Ga148": 1.926, "Ga141": 1.964}, "iao_charge": -0.89, "N 1s shift, eV": {"HSE06": -0.53, "r²SCAN": -0.53, "PBEsol": -0.49}, "parts_of_PBEsol's_shift_eV": {"initial_state": -0.67, "final_state": 0.18}}, {"atom": "N125", "place": "1.4 Å into the GaN from interface 1", "bonds_angstrom": {"Ga110": 1.923, "Ga141": 1.94, "Ga143": 1.957, "Ga138": 1.963}, "iao_charge": -0.86, "N 1s shift, eV": {"HSE06": -0.39, "r²SCAN": -0.38, "PBEsol": -0.37}, "parts_of_PBEsol's_shift_eV": {"initial_state": -0.45, "final_state": 0.08}}], "with_the_defect": [{"charge": "+2", "net_spin_moment_mu_B": 0, "Fermi levels at which our DFT code's HSE06 has it lowest of the charges that stayed at the defect, in eV over the valence edge of GaN where that layer comes nearest, in a gap of 3.21 eV": [0.0, 1.17], "place": "1.2 Å into the GaN from interface 1", "new_bonds_angstrom": {"N123–Ge267": 1.79, "N125–Ge267": 1.78, "N126–Ge267": 1.8}, "atoms_with_a_hole": [{"atom": "Ge267", "which": "added", "place": "1.2 Å into the GaN from interface 1", "bonds_angstrom": {"N125": 1.78, "N123": 1.789, "N126": 1.804}, "bond_angles_degrees": [117, 118, 120], "iao_charge": 1.35, "Ge 2p binding energy from the valence edge of GaN, less that of gaseous GeH₄ from the vacuum, eV": {"HSE06": -5.96}}, {"atom": "N123", "which": "bonded to the added Ge", "place": "1.6 Å into the GaN from interface 1", "bonds_angstrom": {"Ge267": 1.789, "Ga108": 1.965, "Ga149": 1.97, "Ga148": 2.009}, "iao_charge": -0.87, "N 1s shift, eV": {"HSE06": 1.63, "r²SCAN": 1.54, "PBEsol": 1.42}, "parts_of_PBEsol's_shift_eV": {"initial_state": 1.4, "final_state": 0.02}, "change_eV": {"HSE06": 2.16, "r²SCAN": 2.06, "PBEsol": 1.91}, "parts_of_PBEsol's_change_eV": {"initial_state": 2.07, "final_state": -0.16}}, {"atom": "N125", "which": "bonded to the added Ge", "place": "1.3 Å into the GaN from interface 1", "bonds_angstrom": {"Ge267": 1.78, "Ga143": 2.037, "Ga138": 2.049, "Ga110": 2.056}, "iao_charge": -0.84, "N 1s shift, eV": {"HSE06": 1.68, "r²SCAN": 1.59, "PBEsol": 1.48}, "parts_of_PBEsol's_shift_eV": {"initial_state": 1.55, "final_state": -0.07}, "change_eV": {"HSE06": 2.06, "r²SCAN": 1.97, "PBEsol": 1.85}, "parts_of_PBEsol's_change_eV": {"initial_state": 2.01, "final_state": -0.16}}], "near_atoms_angstrom": {"Ge267": [0.0, 0.0, 0.0], "N125": [1.26, -1.25, -0.15], "N123": [-1.68, -0.5, -0.36], "N126": [0.43, 1.74, -0.16], "N96": [-0.02, 0.0, -2.78], "Ga110": [1.31, -1.31, -2.2], "Ga111": [0.41, 1.81, -2.24], "Ga108": [-1.82, -0.53, -2.32], "Ga149": [-3.11, 0.58, 0.46], "Ga143": [3.03, -0.77, 0.73], "Ga144": [2.23, 2.31, 0.23], "Ga138": [0.75, -3.11, 0.55], "Ga142": [-0.92, 3.04, 0.7], "Ga148": [-2.33, -2.24, 0.39], "O152": [-2.75, -0.97, 1.79], "O154": [-0.53, 2.6, 2.39], "N135": [-2.64, 2.43, -0.01]}, "PBEsol's initial-state changes of the near atoms' lines, with no hole, eV": {"N125 1s": 2.01, "N123 1s": 2.07, "N126 1s": 1.91, "N96 1s": 1.15, "Ga110 2p": 1.25, "Ga111 2p": 1.18, "Ga108 2p": 1.25, "Ga149 2p": 1.12, "Ga143 2p": 1.02, "Ga144 2p": 1.11, "Ga138 2p": 1.07, "Ga142 2p": 1.03, "Ga148 2p": 1.19, "O152 1s": 1.18, "O154 1s": 0.94, "N135 1s": 0.83}}, {"charge": "+1", "net_spin_moment_mu_B": 1, "hirshfeld_spins_in_dft's_HSE06": {"N125": 0.1, "Ge267": 0.53}, "Fermi levels at which our DFT code's HSE06 has it lowest of the charges that stayed at the defect, in eV over the valence edge of GaN where that layer comes nearest, in a gap of 3.21 eV": [1.17, 1.86], "place": "0.7 Å into the GaN from interface 1", "new_bonds_angstrom": {"N123–Ge267": 1.89, "N125–Ge267": 1.87, "N126–Ge267": 1.91}, "atoms_with_a_hole": [{"atom": "Ge267", "which": "added", "place": "0.7 Å into the GaN from interface 1", "bonds_angstrom": {"N125": 1.873, "N123": 1.891, "N126": 1.913}, "bond_angles_degrees": [106, 107, 109], "iao_charge": 1.01}, {"atom": "N123", "which": "bonded to the added Ge", "place": "1.6 Å into the GaN from interface 1", "bonds_angstrom": {"Ge267": 1.891, "Ga108": 1.912, "Ga149": 1.946, "Ga148": 1.977}, "iao_charge": -0.87, "N 1s shift, eV": {"HSE06": 0.55, "r²SCAN": 0.5, "PBEsol": 0.45}, "parts_of_PBEsol's_shift_eV": {"initial_state": 0.46, "final_state": -0.01}, "change_eV": {"HSE06": 1.08, "r²SCAN": 1.03, "PBEsol": 0.94}, "parts_of_PBEsol's_change_eV": {"initial_state": 1.13, "final_state": -0.19}}, {"atom": "N125", "which": "bonded to the added Ge", "place": "1.4 Å into the GaN from interface 1", "bonds_angstrom": {"Ge267": 1.873, "Ga110": 1.973, "Ga143": 2.005, "Ga138": 2.016}, "iao_charge": -0.84, "N 1s shift, eV": {"HSE06": 0.64, "r²SCAN": 0.6, "PBEsol": 0.52}, "parts_of_PBEsol's_shift_eV": {"initial_state": 0.63, "final_state": -0.11}, "change_eV": {"HSE06": 1.03, "r²SCAN": 0.98, "PBEsol": 0.89}, "parts_of_PBEsol's_change_eV": {"initial_state": 1.08, "final_state": -0.19}}], "near_atoms_angstrom": {"Ge267": [0.0, 0.0, 0.0], "N125": [1.29, -1.22, -0.61], "N123": [-1.63, -0.48, -0.83], "N126": [0.46, 1.75, -0.63], "Ga149": [-3.05, 0.59, -0.03], "Ga143": [3.03, -0.75, 0.25], "Ga138": [0.8, -3.05, 0.07], "Ga142": [-0.84, 3.03, 0.21], "Ga110": [1.3, -1.25, -2.59], "Ga148": [-2.29, -2.2, -0.1], "O152": [-2.72, -0.96, 1.34], "Ga111": [0.43, 1.78, -2.62], "Ga144": [2.24, 2.32, -0.25], "Ga108": [-1.75, -0.5, -2.74], "N96": [0.02, 0.02, -3.29], "O154": [-0.48, 2.67, 1.93], "O219": [1.16, 0.96, 3.09]}, "PBEsol's initial-state changes of the near atoms' lines, with no hole, eV": {"N125 1s": 1.08, "N123 1s": 1.13, "N126 1s": 1.0, "Ga149 2p": 0.62, "Ga143 2p": 0.55, "Ga138 2p": 0.58, "Ga142 2p": 0.56, "Ga110 2p": 0.6, "Ga148 2p": 0.65, "O152 1s": 0.65, "Ga111 2p": 0.56, "Ga144 2p": 0.59, "Ga108 2p": 0.63, "N96 1s": 0.49, "O154 1s": 0.51, "O219 1s": 0.51}}, {"charge": "0", "net_spin_moment_mu_B": 0, "Fermi levels at which our DFT code's HSE06 has it lowest of the charges that stayed at the defect, in eV over the valence edge of GaN where that layer comes nearest, in a gap of 3.21 eV": [1.87, 3.21], "place": "0.4 Å into the GaN from interface 1", "new_bonds_angstrom": {"N123–Ge267": 2.03, "N125–Ge267": 1.99, "N126–Ge267": 2.08}, "atoms_with_a_hole": [{"atom": "Ge267", "which": "added", "place": "0.4 Å into the GaN from interface 1", "bonds_angstrom": {"N125": 1.993, "N123": 2.034, "N126": 2.076}, "bond_angles_degrees": [97, 97, 99], "iao_charge": 0.68, "Ge 2p binding energy from the valence edge of GaN, less that of gaseous GeH₄ from the vacuum, eV": {"HSE06": -9.26, "r²SCAN": -8.83, "PBEsol": -8.53}}, {"atom": "N123", "which": "bonded to the added Ge", "place": "1.6 Å into the GaN from interface 1", "bonds_angstrom": {"Ga108": 1.874, "Ga149": 1.914, "Ga148": 1.938, "Ge267": 2.034}, "iao_charge": -0.87, "N 1s shift, eV": {"HSE06": -0.6, "r²SCAN": -0.58, "PBEsol": -0.55}, "parts_of_PBEsol's_shift_eV": {"initial_state": -0.58, "final_state": 0.03}, "change_eV": {"HSE06": -0.07, "r²SCAN": -0.05, "PBEsol": -0.06}, "parts_of_PBEsol's_change_eV": {"initial_state": 0.09, "final_state": -0.15}}, {"atom": "N125", "which": "bonded to the added Ge", "place": "1.4 Å into the GaN from interface 1", "bonds_angstrom": {"Ga110": 1.925, "Ga143": 1.971, "Ga138": 1.978, "Ge267": 1.993}, "iao_charge": -0.85, "N 1s shift, eV": {"HSE06": -0.45, "r²SCAN": -0.43, "PBEsol": -0.43}, "parts_of_PBEsol's_shift_eV": {"initial_state": -0.37, "final_state": -0.06}, "change_eV": {"HSE06": -0.06, "r²SCAN": -0.05, "PBEsol": -0.05}, "parts_of_PBEsol's_change_eV": {"initial_state": 0.09, "final_state": -0.14}}], "near_atoms_angstrom": {"Ge267": [0.0, 0.0, 0.0], "N125": [1.31, -1.19, -0.92], "N123": [-1.62, -0.46, -1.14], "N126": [0.49, 1.79, -0.94], "O152": [-2.72, -0.95, 1.03], "Ga149": [-3.0, 0.61, -0.36], "Ga143": [3.02, -0.71, -0.07], "Ga138": [0.83, -2.99, -0.24], "Ga142": [-0.79, 3.04, -0.11], "Ga148": [-2.26, -2.14, -0.42], "O154": [-0.42, 2.78, 1.64], "Ga144": [2.24, 2.35, -0.57], "O219": [1.23, 1.05, 2.87], "Ga110": [1.32, -1.2, -2.84], "H156": [0.84, -3.06, 1.28], "Ga111": [0.45, 1.8, -2.88], "O229": [2.9, -0.62, 1.76]}, "PBEsol's initial-state changes of the near atoms' lines, with no hole, eV": {"N125 1s": 0.09, "N123 1s": 0.09, "N126 1s": 0.02, "O152 1s": 0.05, "Ga149 2p": 0.05, "Ga143 2p": 0.05, "Ga138 2p": 0.06, "Ga142 2p": 0.01, "Ga148 2p": 0.05, "O154 1s": 0.03, "Ga144 2p": 0.02, "O219 1s": 0.04, "Ga110 2p": 0.01, "Ga111 2p": -0.02, "O229 1s": 0.03}}], "agreement_of_the_functionals_on_the_changes": {"margin": 0.1, "all methods": {"on_each_atom's_sign": {"agree": 4, "disagree": 0, "too_close_to_tell": 2}, "on_each_pair's_order": {"agree": 12, "disagree": 0, "too_close_to_tell": 3}}, "r²SCAN against HSE06": {"on_each_atom's_sign": {"agree": 4, "disagree": 0, "too_close_to_tell": 2}, "on_each_pair's_order": {"agree": 12, "disagree": 0, "too_close_to_tell": 3}, "mean_difference": -0.0433, "mean_absolute_difference_as_percent_of_the_mean_size": 5.0, "mean_absolute_difference_in_changes_between_atoms_as_percent_of_their_mean_size": 5.1}, "PBEsol against HSE06": {"on_each_atom's_sign": {"agree": 4, "disagree": 0, "too_close_to_tell": 2}, "on_each_pair's_order": {"agree": 12, "disagree": 0, "too_close_to_tell": 3}, "mean_difference": -0.12, "mean_absolute_difference_as_percent_of_the_mean_size": 11.8, "mean_absolute_difference_in_changes_between_atoms_as_percent_of_their_mean_size": 11.2}}, "median minutes for one hole on 32 CPUs, with each functional starting from the last one's orbitals": {"PBEsol": 8.0, "r²SCAN": 8.1, "HSE06": 68.4}, "run_times": ["single points of the ground state in VASP, in PBEsol, then r²SCAN, then HSE06, 4 runs (265 to 266 atoms): 4,218 to 11,013 s each on 32 vCPUs (AMD EPYC, Intel Xeon).", "single points with a core hole in VASP, in PBEsol, then r²SCAN, then HSE06, 11 runs (265 to 266 atoms): 2,924 to 9,836 s each on 32 vCPUs (AMD EPYC, Intel Xeon).", "single points with a core hole in VASP, in PBEsol, then r²SCAN, 2 runs (265 atoms): 1,210 to 2,653 s each on 32 vCPUs (AMD EPYC).", "single points with a core hole and no empty bands in VASP, from PBEsol's ground state, in PBEsol, then r²SCAN (265 atoms): 1,815 s on 32 vCPUs (AMD EPYC).", "single points with a core hole and no empty bands in VASP, from PBEsol's ground state, in PBEsol (265 atoms): 465 s on 32 vCPUs (Intel Xeon)."]}